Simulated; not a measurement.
{"formula": "Li6CuB4O10", "space_group": "P1", "property": "a calculation that gave no result", "of": {"calculation": "magnetocrystalline anisotropy", "settings": {"functional": "r2SCAN", "self-consistent": false}}, "method": {"name": "magnetocrystalline anisotropy, for the crystal as relaxed in r²SCAN+U (U = 3 eV on Cu)", "program": "dft"}, "notes": ["The remaining notes are on the crystal's structure and ground state.", "A real form can lie above another if it is made at high pressure or temperature. DFT can also misrank two forms, as r²SCAN puts rutile above anatase, and hcp Co above bcc.", "In our tests on ten oxides and oxychlorides of divalent Cu, the gap in r²SCAN with a U missed measured ones by 0.4 eV on average, and was from 1.0 too narrow to 0.4 too wide.", "r²SCAN+U can choose the wrong magnetic order, or give one to a crystal that really has none."], "caution": "The crystal's structure or ground state is in some doubt; see the notes after the results.", "structure": {"cell": {"a": 4.686, "b": 6.258, "c": 7.197, "alpha": 81.04, "beta": 71.47, "gamma": 76.8}, "sites": [["Li", "1a", 0, 0, 0], ["Li", "1a", 0.0276, 0.5992, 0.1902], ["Li", "1a", 0.0774, 0.4656, 0.9032], ["Li", "1a", 0.5834, 0.2602, 0.8424], ["Li", "1a", 0.6536, 0.7747, 0.7814], ["Li", "1a", 0.8763, 0.4618, 0.5643], ["Cu", "1a", 0.8849, 0.9559, 0.4022], ["B", "1a", 0.2654, 0.1665, 0.6192], ["B", "1a", 0.3531, 0.6468, 0.5502], ["B", "1a", 0.4142, 0.2374, 0.2392], ["B", "1a", 0.5211, 0.7457, 0.1774], ["O", "1a", 0.0217, 0.2272, 0.777], ["O", "1a", 0.0479, 0.717, 0.5711], ["O", "1a", 0.2084, 0.244, 0.4356], ["O", "1a", 0.2319, 0.8382, 0.172], ["O", "1a", 0.3021, 0.3455, 0.0933], ["O", "1a", 0.4602, 0.552, 0.7029], ["O", "1a", 0.5414, 0.0523, 0.6359], ["O", "1a", 0.5767, 0.6596, 0.3627], ["O", "1a", 0.7053, 0.1284, 0.213], ["O", "1a", 0.7724, 0.7207, 0.0185]], "relaxed_in": "r²SCAN+U (U = 3 eV on Cu)", "starting_structure": "a measured one from the Crystallography Open Database"}, "ground_state": {"method": "r²SCAN+U", "program": "dft", "energy_above_hull_meV_per_atom": 38, "magnetic_order": "ferromagnetic", "kind_of_order_is_decided_in_this_method": false}, "notes_on_the_results": {"notes": ["The anisotropy is not settled, since second variation couldn't be solved, and self-consistent runs alone aren't made for an order of so low a symmetry. The finest k-mesh has 60 points, with a smearing of 0.05 eV.", "The remaining notes are on the crystal's structure and ground state.", "The crystal's relaxation moved far from the starting structure.", "Another structure of this formula, one from the Materials Project in space group P-1, lies 32 meV per atom below the crystal.", "The magnetic order is undecided, since the lowest states are too close to rank with confidence."]}, "run_times": {"this_calculation": ["r²SCAN single point with force-theorem magnetic anisotropy, stopped by an error (21 atoms, 60 k-points, spin-polarised): 63 s on 16 vCPUs (AMD EPYC).", "r²SCAN single point (21 atoms, 60 k-points, spin-polarised): 19 s on 16 vCPUs (AMD EPYC).", "pymatgen, Ewald sums of magnetic dipoles: 1 s on 4 vCPUs (AMD EPYC).", "Together these used 22 vCPU-minutes."]}}